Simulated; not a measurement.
{"kind": "the pinning of a ferroelectric domain wall by a point defect", "material": "ZrO₂", "phase": "the polar orthorhombic phase (Pca2₁), with its long axis a, its polar and spacer layers of oxygen stacked along b, and its polar axis c. Its non-polar parent is taken as the cubic fluorite", "condition": "on its own relaxed lattice", "wall": "180° wall on (010), with the tetragonal pattern reversed and the polar layers in register, which is locally Pbca", "domains": "B is A under the operation (a,b,−c) about a cation's site of the cubic fluorite. The tetragonal pattern is the oxygen columns' alternating shift along a.", "route": "As the wall moves, the threefold oxygens pass through the cations' plane, into the next tetrahedron along c. A layer that is half switched shears towards the monoclinic phase, and isn't counted as a form of this wall.", "defect": "a proton bound to O, with a charge of +1", "site": "at (0.25, 0.25, 0.25) of the non-polar parent's cell. The oxygen's site has 4 cation neighbours in A and 4 in B", "method": "Plane-wave PAW DFT at 0 K, with no applied field and no zero-point energy, in our DFT code, whose builds are named with the runs below. The main method is r²SCAN+rVV10, on whose forces the structures were relaxed. The periodic cell has 168 sites and two walls, and is 35 Å long. Its vectors are held at the clean cell's, midway through a step. The defect repeats every 7.3 Å along the wall, one to 54 Å², and every energy is for that area. A uniform background balances its charge, with no correction. Its images make a charged sheet, whose field can attract a wall that is more polarisable than a domain. One wall was put at 4 places, 5.1 Å apart. At each, the defect began on its own site, wherever the switching had carried that, and its diffusion wasn't searched. Deep in a domain the defect lies 10.1 Å or more from either wall. Each time DFT relaxed it, the learned potential PET-MAD then relaxed 11 shaken copies, and DFT tried the lowest other forms that it found, and those from the wall's other places, if any. PET-MAD also relaxed up to 14 starts each time with one nearby oxygen moved by about 1 Å. DFT tried up to three low forms from those, and any like forms from the other places, short of a hop, which lowered none of the structures. A wall's stated distance leaves out any slide or lean of under a fifth of a step. At its lowest place, the host's moves and any empty site count from a clean cell whose wall lies only about there, which can shift them by 0.1 Å or more. A climbing elastic band joins each place to the next. It began on the clean wall's path, and on another too where PET-MAD found a lower one from other orders of the moving rows. The values in r²SCAN, PBEsol, LDA and HSE06 are single points on the main method's structures, stretched to each one's own lattice, which tend to agree better than separate relaxations would. Our DFT code's energies are on a shifted 2×2×1 k-mesh, at a cutoff of 540 eV (510 in HSE06). Its search for lower electronic states was on for each of those points, which were closed shells, without spin.", "numerical_checks": "For 55 cases in AlN, GaN and ZnO, a cell of 1.5 or 2 times the area, with longer columns, changed 54 bindings by 0.012 eV on average (7% of their mean size, and 0.15 eV at most, though some under 0.04 eV rose by half or more), and one by 0.22 eV, or 46% (GaN's N vacancy with a charge of +3, which took another form in the wider cell). But the barrier through the defect, less the clean wall's, fell in 46 of the 47 that have one, on average by about 100% of its mean size, and in nine enough to change its sign. For three defects in PbTiO₃, at 2.25 times the area, those two changes were 27% and 87%. For six at HfO₂'s Pbca wall, at twice the area, they were 7% and 104%, and for a charged vacancy the second changed sign. At another of HfO₂'s (010) walls three bindings fell by 8 to 38%, most for a charged vacancy that had held the wall partway through a step. So barriers, and such bindings, hold only for the cell that is named. Other walls of fluorites, and the niobates, hadn't been compared so. In 16 cases VASP's bindings on the same structures differed by 4% on average. Three times as many shaken copies changed none of 15 defects in AlN, HfO₂ and PbTiO₃ by over 1 meV, but shakes can miss a lower form altogether. Only fluorites can have had such starts, and the method says if they did. ", "lab_check": "No measured wall energy, barrier or binding energy was found for HfO₂ or ZrO₂, so these values are unchecked. Of the first twelve 180° walls calculated in Hf₀.₅Zr₀.₅O₂, the main method's lowest is the one that is locally Pbca, which is the one that has been imaged (PMC8814215). That is a weak test, since earlier calculations agree. A preprint's line scans find more La at two of HfO₂'s walls than in the domains (arXiv:2603.15041), and our mark, set beforehand, was that La paired with a vacancy binds by over 0.05 eV at more than half of the walls. It does so at four of the six that were calculated, one of them by only 0.07 eV, and the other two give no binding, since the vacancy hops. That too is weak, as it tests only a sign, and our rule for telling a hop was settled after those runs.", "doubts": ["Some of these results are doubtful; see the notes after them."], "frame": "The wall lies in the xy plane, with the domain A above it and B below, and a step moves it upwards, so that B grows. From the non-polar parent, A's cations are shifted against its anions towards +x, and B's towards −x, and at a 90° wall both towards +z as well. A row is a line of atoms along x.", "clean_wall's_barrier_eV": {"r²SCAN+rVV10": 0.656, "r²SCAN": 0.688, "PBEsol": 0.65, "LDA": 0.69, "HSE06": 0.768}, "as_the_wall_passes": {"states": ["defect deep in A, after a hop", "wall 5.0 Å below the proton's anion, after a hop", "top of band 1", "wall 0.0 Å below the proton's anion", "top of band 2", "wall 5.0 Å above the proton's anion", "top of band 3", "wall 10.1 Å above the proton's anion, after a hop", "defect deep in B, after a hop"], "energies_eV": {"r²SCAN+rVV10": [0.0, 0.006, 1.033, 0.756, 1.642, 1.364, 1.644, -0.002, 0.0], "r²SCAN": [0.0, 0.007, 1.022, 0.762, 1.575, 1.288, 1.577, -0.003, 0.0], "PBEsol": [0.0, 0.006, 0.974, 0.698, 1.546, 1.273, 1.548, -0.002, 0.0], "LDA": [0.0, 0.006, 0.977, 0.689, 1.626, 1.367, 1.628, -0.001, 0.0], "HSE06": [0.0, 0.007, 1.039, 0.787, 1.568, 1.264, 1.569, -0.004, 0.0]}}, "in_r²SCAN+rVV10": {"clean_wall_energy_mJ_per_m2": -23, "single_domain": {"lattice_Å": {"a": 5.271, "b": 5.06, "c": 5.083}, "change_of_polarisation_as_the_wall_passes_by_Berry_phases_µC_per_cm2": 132.8}, "deep_in_A": {"note": "The defect has left its named site here."}, "deep_in_B": {"note": "The defect has left its named site here."}, "at_the_lowest_of_the_wall's_places": {"note": "The defect has left its named site here."}}, "from_the_last_filled_level_to_the_first_empty_one_on_the_k-mesh_deep_in_A_deep_in_B_and_at_the_lowest_place_eV": {"about": "The charged sheet bends the bands across this cell, which can narrow these by 1 eV or more, and in a squat cell its images can widen them. So they're neither the crystal's gap nor a lone defect's level.", "r²SCAN+rVV10": [4.38, 4.38, 4.38], "HSE06": [5.47, 5.47, 5.47], "with_the_walls_and_no_defect": {"r²SCAN+rVV10": 4.53, "HSE06": 5.66}}, "structure_in_r²SCAN+rVV10": {"about": "The atoms within 3.9 Å of the defect at the lowest of the wall's places, in Å from it. It has hopped there, and a vacancy's centre is still its old site.", "atoms": ["H 0.000 0.000 0.000", "O -0.313 0.727 0.567", "O -0.959 -1.059 -1.336", "O -0.370 -1.810 1.327", "Zr -2.361 0.280 -0.452", "O 1.566 -1.287 -1.356", "Zr 0.335 -0.110 2.469", "O -1.000 1.552 -1.723", "O 2.140 -0.592 1.324", "O 1.546 1.344 -1.754", "Zr 0.314 2.663 -0.447", "Zr 0.284 -2.696 -0.399", "Zr 0.287 -0.023 -2.796", "Zr 2.845 0.284 -0.391", "O 2.156 2.063 0.587", "O -2.947 -0.601 1.283", "O -2.915 2.031 0.586", "O -0.406 3.388 1.291", "O -0.948 1.475 3.241"]}, "notes_on_the_results": {"doubts": ["In 4 of the 9 states, which are marked below, the proton has left the named anion. Their energies include that hop, so no binding, barrier or difference between the domains is given that would rest on them.", "Band 1 has more humps than its images resolve, so a lower form or path may have been missed.", "Band 2 has more humps than its images resolve, so a lower form or path may have been missed.", "Band 2 passes a form that lies at least 771 meV below both its ends (47% of its height), which the values leave out.", "Band 3 has more humps than its images resolve, so a lower form or path may have been missed.", "Band 1 has a well on its way. Between its images the highest climbs, upwards and downwards, are 1.03 and 0.48 eV in r²SCAN+rVV10, while the other values count only its top and its ends.", "Band 2 has a well on its way. Between its images the highest climbs, upwards and downwards, are 1.66 and 1.20 eV in r²SCAN+rVV10, while the other values count only its top and its ends.", "Band 3 has a well on its way. Between its images the highest climbs, upwards and downwards, are 0.62 and 1.65 eV in r²SCAN+rVV10, while the other values count only its top and its ends."]}, "run_times": ["r²SCAN+rVV10 relaxation of the unit cell in our DFT code, with starts or steps proposed by the learned potential PET-MAD, and its Berry phases (12 atoms): 42 s on 8 vCPUs (AMD EPYC).", "r²SCAN+rVV10 relaxations and elastic bands of a clean wall in our DFT code, with starts or steps proposed by the learned potential PET-MAD and a rough term for long-range fields (84 atoms): 971 s on 16 vCPUs (AMD EPYC).", "r²SCAN+rVV10 single points in our DFT code, with a search for lower electronic states, 3 runs (84 to 169 atoms): 196 to 1,521 s each on 16 vCPUs (AMD EPYC).", "r²SCAN+rVV10 relaxations and elastic bands of the clean wall in the defect's cell, in our DFT code, with starts or steps proposed by the learned potential PET-MAD (168 atoms): 1,750 s on 16 vCPUs (AMD EPYC).", "r²SCAN+rVV10 relaxations of the defect with the wall at one place, in our DFT code, with starts or steps proposed by the learned potential PET-MAD, 6 runs (169 atoms): 292 to 1,261 s each on 16 vCPUs (AMD EPYC, Intel Xeon).", "r²SCAN+rVV10 relaxations in our DFT code, where the defect's forms at the wall's places differed, from each other's (169 atoms): 396 s on 16 vCPUs (AMD EPYC).", "a search by the learned potential PET-MAD for forms of the defect with one anion moved far, and r²SCAN+rVV10 relaxations in our DFT code of any low ones, 6 runs: 123 to 260 s each on 16 vCPUs (AMD EPYC, AMD EPYC 9755, Intel Xeon).", "r²SCAN+rVV10 elastic bands of one step of the wall, in our DFT code, with starts or steps proposed by the learned potential PET-MAD, 3 runs (169 atoms): 1,994 to 2,798 s each on 16 vCPUs (AMD EPYC).", "r²SCAN relaxation of the unit cell in our DFT code, with starts or steps proposed by the learned potential PET-MAD, and its Berry phases (12 atoms): 49 s on 8 vCPUs (AMD EPYC).", "r²SCAN single points in our DFT code, with a search for lower electronic states, 2 runs (168 to 169 atoms): 416 to 1,579 s each on 16 vCPUs (AMD EPYC, Intel Xeon).", "PBEsol relaxation of the unit cell in our DFT code, with starts or steps proposed by the learned potential PET-MAD, and its Berry phases (12 atoms): 51 s on 8 vCPUs (AMD EPYC).", "PBEsol single points in our DFT code, with a search for lower electronic states, 2 runs (168 to 169 atoms): 216 to 375 s each on 16 vCPUs (AMD EPYC, Intel Xeon).", "LDA relaxation of the unit cell in our DFT code, with starts or steps proposed by the learned potential PET-MAD, and its Berry phases (12 atoms): 42 s on 8 vCPUs (AMD EPYC).", "LDA single points in our DFT code, with a search for lower electronic states, 2 runs (168 to 169 atoms): 222 to 235 s each on 16 vCPUs (AMD EPYC).", "HSE06 relaxation of the unit cell in our DFT code, with starts or steps proposed by the learned potential PET-MAD (12 atoms): 51 s on 8 vCPUs (AMD EPYC).", "HSE06 single points in our DFT code, with a search for lower electronic states, 2 runs (168 to 169 atoms): 2,705 to 7,838 s each on 16 vCPUs (AMD EPYC, Intel Xeon 6975P-C)."]}